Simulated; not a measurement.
{"formula": "YMg2Al2", "space_group": "I4/mmm", "property": "relaxed structure and formation energy", "method": {"name": "r²SCAN", "program": "dft", "known_error": "On alloys and other crystals with few anions or none in our tests, it missed measured formation enthalpies by 0.05 eV per atom and volumes by 1.5% on average. Its competing phases and elements may have used any of our builds. Put on one zero, their energies agreed within 0.13 meV per atom in nine of ten, but about one magnetic run in fifty ended in another state."}, "notes": ["A learned potential took the relaxation's first steps, and DFT finished it. No distortion of lower symmetry was looked for, except any that an order of spins or orbitals brings, so the crystal may be unstable against one.", "The hull is built from a list of measured and predicted phases of these elements, in the same method. Most of those were relaxed by a learned potential and then loosely by DFT, which in a few left the potential's cell as it was.", "In our tests the cohesive energies of 22 transition metals missed by 0.4 eV per atom on average, and a compound carries its elements' errors in proportion.", "The states at the Fermi level are averaged over about 0.1 eV.", "The formation energy is relative to hcp Y (ferromagnetic in r²SCAN, unlike the real metal; the moments lower that metal by about 40 meV per Y atom), hcp Mg and fcc Al.", "Our list of phases has no other structure of this formula, so none was compared."], "structure": {"cell": {"a": 4.298, "c": 12.153}, "sites": [["Y", "2a", 0, 0, 0], ["Mg", "4d", 0, 0.5, 0.25], ["Al", "4e", 0, 0, 0.3983]], "relaxed_in": "r²SCAN", "before_relaxation": {"source": "a calculated one from the Alexandria database", "space_group": "I4/mmm", "cell": {"a": 4.31, "c": 12.173}, "sites": [["Y", "2a", 0, 0, 0], ["Mg", "4d", 0, 0.5, 0.25], ["Al", "4e", 0, 0, 0.3981]]}}, "values": {"formation_energy_eV_per_atom": -0.217, "energy_above_hull_meV_per_atom": 131, "cohesive_energy_eV_per_atom": 3.16, "band_gap_eV": 0.0, "states_at_fermi_level_per_eV_per_atom": 0.32, "unenhanced_sommerfeld_coefficient_mJ_per_K2_per_mol_of_atoms": 0.75, "density_g_per_cm3": 2.83, "volume_Å3_per_atom": 22.45, "magnetic_order": "none", "dimensions_of_bonding": 3, "is_polar": false, "nearest_neighbours_Å": {"Al–Al": 2.47, "Mg–Al": 2.81, "Y–Al": 3.28}, "neighbours": {"Y": "8 Al at 3.28 Å and 8 Mg at 3.72 Å", "Mg": "4 Al at 2.81 Å, 4 Mg at 3.04 Å and 4 Y at 3.72 Å [distorted cuboctahedron]", "Al": "1 Al at 2.47 Å, 4 Mg at 2.81 Å and 4 Y at 3.28 Å"}, "lowest_mixture_of_other_formulas": [{"formula": "YAl2", "space_group": "Fd-3m", "share_of_atoms": 0.6, "formation_energy_eV_per_atom": -0.581, "structure_is_from": "the Materials Project"}, {"formula": "Mg", "share_of_atoms": 0.4}], "energy_above_that_mixture_meV_per_atom": 131}, "notes_on_the_results": {"notes": ["No lower state came from starting with parallel or opposed spins."]}, "run_times": {"relaxation_and_ground_state": ["The learned potential PET-MAD, first guess at the structure, which DFT may not use (5 atoms): 8 s on 4 vCPUs (AMD EPYC).", "r²SCAN single point, 8 runs: from 4 s (5 atoms, 100 k-points, spin-polarised) to 11 s (10 atoms, 128 k-points, spin-polarised, light settings) on 4 vCPUs, summing to 59 s.", "r²SCAN single point (10 atoms, 144 k-points, spin-polarised, light settings): 6 s on 16 vCPUs (Intel Xeon).", "r²SCAN relaxation, 2 runs (5 atoms): 12 s (400 k-points, 6 steps) and 14 s (800 k-points, 5 steps) on 4 vCPUs (Intel Xeon).", "r²SCAN single point with band energies (5 atoms, 400 k-points, bands at 184 k-points): 12 s on 4 vCPUs (Intel Xeon).", "Together these used 8.6 vCPU-minutes."]}}